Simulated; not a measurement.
{"formula": "In2O3", "space_group": "R-3c", "property": "point defect", "of": {"defect": "In vacancy"}, "method": {"name": "HSE06 supercell at one k-point, with the atoms held where r²SCAN left them after a search in PBEsol, and corrected for its size", "program": "VASP 6.6.1, with our DFT code for the band gap and the permittivities, and pydefect 0.10.1 for the correction", "known_error": "This sort of defect wasn't checked systematically, but donors' levels deeper than 0.1 eV were 0.3 eV from measured ones on average, and anion vacancies' 0.5 eV; it binds localised holes less deeply than our study in r²SCAN, by up to 2 eV in the widest gaps."}, "notes": ["Charges from +3 to −3 were calculated, in a supercell of 60 atoms whose images lie 9.7 Å apart. There, at one mean-value k-point, away from Γ, VASP relaxed 59 defect structures with PBEsol, and then, with r²SCAN, the best at each charge that the defect held. A relaxation stops, often at its first step in the second functional, once it is predicted to gain under 4 meV more in the first or 8 meV in the second, and that gain is counted. One that runs out of steps may have up to 50 meV left. The size correction (after Kumagai and Oba) uses a static permittivity of 11.1 to 14.0 by axis.", "At a charge of −1 or above, the vacancy's holes can bond the anions around it in many ways. So further starting structures brought those anions together, or moved one towards the empty site. The most promising new structures, if any, were also relaxed in r²SCAN, and count where it finds them clearly lower. A still lower one isn't ruled out.", "Each charge's spin was chosen at a k-point that splits degenerate levels, and in PBEsol unless another came close there, so a higher one may be the true one. Only the nearest neighbours are listed, so longer bonds may be left out.", "The remaining notes are on the crystal's structure and ground state.", "The measured crystal that matches it was made under high pressure, and may be only metastable at normal pressure.", "A real form can lie above another if it is made at high pressure or temperature. DFT can also misrank two forms, as r²SCAN puts rutile above anatase, and hcp Co above bcc.", "The gap of an oxide of Zn, Cd, In or tetravalent Sn in r²SCAN is often half the real one."], "caution": "Some of these results are doubtful; see the notes after them.", "structure": {"cell": {"a": 5.508, "c": 14.561}, "sites": [["In", "12c", 0, 0, 0.143], ["O", "18e", 0.2966, 0, 0.25]], "relaxed_in": "r²SCAN", "starting_structure": "a measured one from the Crystallography Open Database"}, "values": {"host_band_gap_eV": 2.74, "stable_charges": [3, 2, 1, -1, -2, -3], "further_charges_may_be_stable": true, "transition_levels": [{"charges": "+3/+2", "above_valence_band_eV": 0.74, "below_conduction_band_eV": 1.99}, {"charges": "+2/+1", "above_valence_band_eV": 1.3, "below_conduction_band_eV": 1.44}, {"charges": "+1/-1", "above_valence_band_eV": 1.73, "below_conduction_band_eV": 1.01}, {"charges": "-1/-2", "above_valence_band_eV": 1.91, "below_conduction_band_eV": 0.83}, {"charges": "-2/-3", "above_valence_band_eV": 1.91, "below_conduction_band_eV": 0.83}]}, "ground_state": {"method": "r²SCAN", "program": "our DFT code", "energy_above_hull_meV_per_atom": 21, "magnetic_order": "none"}, "notes_on_the_results": {"notes": ["VASP then ran HSE06 on eight of the defect's structures and on the perfect cell, with the atoms held. Those are the states that were stable in r²SCAN or might become so, and the hybrid hasn't tested any other charge. The valence-band top is the perfect cell's highest level, moved by r²SCAN's step from its k-point to the true top, and the gap of 2.7 eV is HSE06's by our DFT code.", "A hybrid can put a charge's structures and spins in another order than r²SCAN does, and tends to favour bonds between anions. So any other one that r²SCAN had relaxed was to be repeated too, if by r²SCAN's differences of energy it would come within 0.2 eV of being stable in HSE06, or within 0.8 eV where it has more such bonds than r²SCAN's choice. That added two runs, at a charge of +1 and −1, but none of them changes the stable states.", "As the Fermi level rises through the gap, the defect's charge goes from +3 to +2, then +1, then −1, then −2, then −3. (+3/+2) lies 0.74 eV above the valence-band top and 1.99 eV below the conduction-band bottom. (+2/+1) lies 1.30 eV above the valence-band top and 1.44 eV below the conduction-band bottom. (+1/−1) lies 1.73 eV above the valence-band top and 1.01 eV below the conduction-band bottom. It takes more than one electron at once, but there the charge 0 lies 0.05 eV higher, so near that a negative U isn't shown. (−1/−2) lies 1.91 eV above the valence-band top and 0.83 eV below the conduction-band bottom. (−2/−3) lies 1.91 eV above the valence-band top and 0.83 eV below the conduction-band bottom.", "Counting from the valence-band top, the study from r²SCAN's energies, in the same gap, has (+3/+2) at 0.50 eV; (+2/+1) at 1.21 eV; (+1/−2) at 1.73 eV; (−2/−3) at 2.13 eV. That study's energy at a charge of −2 isn't plain r²SCAN's, whose self-interaction tends to spread a carrier. The trapped hole's energy is taken from its orbital, as calculated in the same structure without that carrier.", "At a charge of −3, its 6 nearest O (at first 2.13 to 2.26 Å away) move about 0.15 Å outwards. At a charge of −2, with one unpaired electron and 78% of the atoms' spin on one O, its 6 nearest O (at first 2.13 to 2.26 Å away) move about 0.15 Å outwards. At a charge of −1, one O atom nearby moves 1.1 Å, and then has 1 O at 1.50 Å, while one other O atom moves 0.6 Å. At a charge of +1, with two unpaired electrons and 75% of the atoms' spin on two O, one O atom nearby moves 2.1 Å, into the empty site, and then has 1 O at 1.30 Å. At a charge of +2, with one unpaired electron and 79% of the atoms' spin on two O, one O atom nearby moves 2.1 Å, into the empty site, and then has 2 O at 1.35 to 1.44 Å.", "At a charge of +1, HSE06 leaves a force of 2.3 eV/Å, net of any in the perfect cell, on an atom, so that state might gain up to some tenths of an eV by relaxing. With self-interaction taken out, the study in r²SCAN traps a hole 2.13 eV from the valence-band top, at a charge of −2. Methods can differ by half an eV or more on such a carrier, even on one structure.", "The charge −2 is stable by only 0.01 eV, which is within this method's error, so it may not be stable at all. HSE06 often makes so wide a gap too narrow, by a few tenths of an eV or, in the widest, by over 2 eV, so levels may lie further from one edge or both than is given, and one just inside the true gap may be missed.", "The charge −1 is stable by only 0.12 eV, which is within this method's error, so it may not be stable at all.", "The remaining notes are on the crystal's structure and ground state.", "The crystal lies 21 meV per atom above another structure of this formula, a measured one (COD 2310009) in space group Ia-3."]}, "run_times": {"this_property": ["Our DFT code, r²SCAN single point (10 atoms, 4×4×4 k-mesh): 6 s on 4 vCPUs (Intel Xeon Platinum 8488C).", "Our DFT code, HSE06 single point with band energies, 2 runs (10 atoms, 4×4×4 k-mesh, bands at 1 k-point): 9 to 13 s each on 16 vCPUs (AMD EPYC).", "Our DFT code, r²SCAN single point with band energies (10 atoms, 196 k-points, bands at 4 k-points): 11 s on 4 vCPUs (Intel Xeon).", "Our DFT code, r²SCAN DFPT Γ-point phonons, permittivity and Born charges with their ground state (10 atoms, 5×5×5 k-mesh, further k-points of its own for the field's response): 52 s on 4 vCPUs (Intel Xeon 6975P-C).", "pydefect, finite-size charge corrections, 80 runs: 2 to 8 s each on 4 vCPUs, summing to 3.3 min.", "Its runs, timed or not, include those on the perfect crystal, and the semilocal search for the defect's structures."]}}